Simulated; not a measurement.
{"formula": "SrMoO3", "space_group": "C2/m", "property": "phonon spectrum", "method": {"name": "harmonic phonons by finite displacements in r²SCAN+U", "program": "Our DFT code for the forces and phonopy 4.13 for the interpolation, with our own scripts for the force constants and sums", "known_error": "In our tests of r²SCAN, 11 of 136 crystals with a measured structure had an imaginary mode, and in 7 crystals whose lowest mode was at 20i to 73i cm⁻¹, VASP's lay within 9 cm⁻¹ of it."}, "notes": ["The force constants are from frozen waves at 6 distinct wavevectors, on a superlattice that is at least 11 Å across.", "The LO–TO splitting is from Born charges and ε∞ found by perturbation theory in our DFT code with PBEsol+U, on the crystal as relaxed in PBEsol+U, so the longitudinal modes and the highest frequency are less sure than the rest.", "The zone's boundary is listed only where a wave doubles the cell.", "The dispersion's lines are in the reciprocal axes of the conventional cell, and run from Γ up to the wave that doubles the primitive cell. A point with * is interpolated, which is least sure for the lowest branches, and can make a real mode imaginary. At ζ = 0 the longitudinal modes have their shift for that direction.", "A negative frequency is an imaginary one.", "Wavevectors q are in the reciprocal axes of the conventional cell. After ≡ comes the shortest equivalent one.", "The remaining notes are on the crystal's structure and ground state.", "The gap in r²SCAN+U may be too narrow, but a U on Mo or W can also open a gap in a crystal that is really a metal.", "r²SCAN+U can choose the wrong magnetic order, or give one to a crystal that really has none.", "With a U, an order of the d orbitals can distort a crystal far more than it really does."], "caution": "Some of these results are doubtful; see the notes after them.", "structure": {"cell": {"a": 7.874, "b": 8.086, "c": 5.596, "beta": 133.94}, "sites": [["Sr", "4i", 0.2489, 0, 0.4986], ["Mo", "4e", 0.25, 0.25, 0], ["O", "4g", 0, 0.2223, 0], ["O", "4h", 0, 0.2142, 0.5], ["O", "4i", 0.3062, 0, 0.0582]], "relaxed_in": "r²SCAN+U (U = 2.7 eV on Mo)", "starting_structure": "a calculated one from the Materials Project"}, "values": {"has_imaginary_modes": null, "most_imaginary_frequency_cm-1": null, "most_imaginary_at": null, "highest_frequency_cm-1": null, "optical_frequencies_at_gamma_cm-1": null, "frequencies_at_zone_boundary_cm-1": null, "dispersion_cm-1": null, "density_of_states": null, "mean_frequency_cm-1": null, "zero_point_energy_meV_per_atom": null, "vibrational_entropy_J_per_K_mol_atoms": null, "isochoric_heat_capacity_J_per_K_mol_atoms": null}, "ground_state": {"method": "r²SCAN+U", "program": "our DFT code", "energy_above_hull_meV_per_atom": 9, "magnetic_order": "antiferromagnetic"}, "notes_on_the_results": {"notes": ["There are imaginary modes at 2 of the 6 wavevectors that were calculated. The lowest calculated mode is 1611i cm⁻¹ at q = (0, 0, 1/2). It has 100% of its kinetic energy on O, and moves the atoms mostly along b. O moves furthest. So the crystal, as calculated, would distort at 0 K.", "The optical frequencies at Γ are without the shift of the longitudinal modes, which takes none above the highest.", "The sums over the modes don't count as values, since they need every mode to be real. With every imaginary mode, which is 4.6% of all, taken as a real one of the same size, the sums over the zone give a mean frequency of 321 cm⁻¹, a zero-point energy of 59.7 meV per atom, and at 298 K an entropy of 22.3 and a heat capacity of 20.0 J/(K·mol of atoms).", "With a Hubbard U, so large an imaginary mode probably means that the electrons' calculated state is itself unstable, or nearly so, to an order of charges or orbitals that its cell or symmetry leaves out. It then doesn't show that the real crystal distorts. So none of its frequencies counts as a value.", "The forces are those of its calculated antiferromagnetic order at 0 K.", "Its d or f orbitals are ordered, and how its modes split depends on which of their states the search found.", "The remaining notes are on the crystal's structure and ground state.", "The crystal's relaxation began in space group Imma with 10 atoms in the primitive cell, and didn't keep that symmetry.", "The crystal lies 9 meV per atom above another structure of this formula, one from the Materials Project in space group P-1.", "Against the structure on which the magnetic orders were first compared, the lowest one's relaxation strains the crystal by up to 1.3% and shifts atoms by up to 0.09 Å."]}, "run_times": {"this_property": ["Our DFT code, r²SCAN+U single point, 82 runs (spin-polarised): from 71 s (20 atoms, 240 k-points) to 6.2 min (40 atoms, 120 k-points) on 16 vCPUs (AMD EPYC), summing to 4.1 h.", "Our DFT code, PBEsol+U single point, 6 runs (20 atoms, spin-polarised): from 11 s (24 k-points, light settings) to 28 s (32 k-points) on 4 vCPUs, summing to 1.7 min.", "Our DFT code, PBEsol+U search for the lowest filling of the orbitals, 3 runs (20 atoms, spin-polarised, light settings): from 16 s (12 k-points) to 3.6 min (16 k-points) on 4 vCPUs (Intel Xeon), summing to 4.9 min.", "Our DFT code, PBEsol+U relaxation, 4 runs (20 atoms, spin-polarised): from 12 s (36 k-points, 7 steps) to 26 s (72 k-points, 10 steps) on 16 vCPUs (AMD EPYC), summing to 72 s.", "Our DFT code, PBEsol+U single point with band energies, 2 runs (20 atoms, 150 k-points, spin-polarised): 26 s (bands at 81 k-points) and 31 s (bands at 148 k-points) on 16 vCPUs (AMD EPYC).", "Our DFT code, PBEsol+U DFPT permittivity and Born charges with their ground state (20 atoms, 96 k-points, 384-point k-mesh for the field's response in a reduced basis, spin-polarised): 4.3 min on 32 vCPUs (AMD EPYC).", "phonopy, phonon spectrum and thermal properties from given force constants (10 atoms): 4 s on 4 vCPUs (AMD EPYC).", "phonopy, phonon density of states from given force constants (10 atoms): 2 s on 4 vCPUs (AMD EPYC).", "phonopy, phonon dispersion from given force constants (10 atoms): 2 s on 4 vCPUs (AMD EPYC).", "Together these used 69 vCPU-hours."]}}